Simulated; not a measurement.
{"formula": "CaAl12O19", "space_group": "P6_3/mmc", "property": "vacancy", "of": {"defect": "Ca vacancy", "charge": 0}, "method": {"name": "r²SCAN supercell, relaxed in a fixed cell", "program": "dft", "known_error": "In 25 pure metals the vacancy's energy was 0.3 eV from the measured one on average and up to 1.1 eV off, and five vacancies other than O's in compounds with a gap were 0.2 to 1.1 eV too low; no alloy or metallic compound was checked, and of magnetic compounds only two oxides, whose O vacancies were 0.3 and 0.9 eV too high."}, "notes": ["Those differ slightly, which adds to the error of any difference between the runs, and can by itself fail a check.", "It is in a supercell of 192 atoms that repeats every 9.6 Å.", "In the compound the chemical potential of Ca is at most its element's, and wherever it is lower, the vacancy costs less by as much.", "Only the neutral defect was calculated, though in a crystal with a gap a charged one may cost less.", "The remaining notes are on the crystal's structure and ground state.", "The gap in r²SCAN is typically 20 to 30% too narrow, by our tests."], "caution": "Some of these results are doubtful; see the notes after them.", "structure": {"cell": {"a": 5.562, "c": 21.819}, "sites": [["Ca", "2c", "1/3", "2/3", 0.25], ["Al", "2a", 0, 0, 0], ["Al", "2b", 0, 0, 0.25], ["Al", "4f", "1/3", "2/3", 0.5283], ["Al", "4f", "1/3", "2/3", 0.6912], ["Al", "12k", 0.1683, 0.3366, 0.1095], ["O", "4e", 0, 0, 0.1501], ["O", "4f", "1/3", "2/3", 0.0546], ["O", "6h", 0.8184, 0.6368, 0.25], ["O", "12k", 0.155, 0.31, 0.5523], ["O", "12k", 0.4966, 0.9932, 0.1494]], "relaxed_in": "r²SCAN", "starting_structure": "a calculated one from the Materials Project"}, "values": {"formation_energy_with_its_atom_put_in_its_element_eV": 9.8, "the_same_with_no_atom_moved_eV": 10.9, "element_as": "fcc Ca (space group Fm-3m)", "change_of_net_moment_muB": null}, "ground_state": {"method": "r²SCAN", "program": "dft", "energy_above_hull_meV_per_atom": 3, "magnetic_order": "none"}, "notes_on_the_results": {"notes": ["Relaxing moves the nearest atoms: 12 O by 0.10 Å outwards; 3 Al by 0.08 Å inwards.", "It has no moment. A state with 2.0 μB lies 0.09 eV lower in this cell. It was set aside, since it lies higher once each has its estimated correction for band filling. That estimate is rough for such a vacancy, so its moment is unsure. The crystal's gap in r²SCAN is 5.42 eV, and the vacancy leaves 2.0 holes in the valence band or near it. Electrons or holes crowd the band of so small a cell, and an estimate of that, 0.39 eV, has been taken off the energy. Even so, the vacancy's energy can lie 0.5 eV from a lone one's.", "Many real oxides, nitrides and halides trap a hole on one or two anions beside a cation's vacancy, and a functional without exact exchange tends to spread it. So such a vacancy's empty levels may lie much deeper in the gap, and nothing here shows that it is a shallow acceptor.", "A learned potential (PET-OMat) gave DFT its first guess, and found no other low minimum by pushing the atoms around this vacancy. Four further starting structures for DFT had a new bond between two of the vacancy's anions. Those gave no clearly lower form. Also relaxed: the same site from a starting structure with bonded anions, 1.39 eV higher (its largest move is O's 0.88 Å and its shortest new contact is O–O at 1.53 Å); the same site from a starting structure with bonded anions, 1.93 eV higher (its largest move is O's 0.66 Å and its shortest new contact is O–O at 1.55 Å)."]}, "run_times": {"this_property": ["Choice of a supercell: 2 s on 16 vCPUs (AMD EPYC).", "The learned potential PET-OMat, relaxations of a supercell with a vacancy (191 atoms, 1 defect position): 3.7 min on 16 vCPUs (AMD EPYC).", "r²SCAN relaxation in a fixed cell, 9 runs (4 k-points): from 33 s (191 atoms, 6 steps) to 2.0 min (191 atoms, spin-polarised, 5 steps) on 16 vCPUs (AMD EPYC), summing to 12 min.", "r²SCAN single point, 11 runs: from 13 s (64 atoms, 54 k-points) to 92 s (191 atoms, 4 k-points, spin-polarised) on 16 vCPUs (AMD EPYC), summing to 12 min.", "r²SCAN single point (64 atoms, 12 k-points): 13 s on 4 vCPUs (AMD EPYC).", "r²SCAN single point, 2 runs (191 atoms, 4 k-points, spin-polarised): 1.9 to 4.0 min each on 16 vCPUs (AMD EPYC).", "Together these used 9.1 vCPU-hours.", "Its runs, timed or not, include those on the perfect crystal, but not any shared ones behind its element's energy."]}}